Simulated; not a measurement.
{"formula": "ScFeCoB2", "space_group": "I-4m2", "property": "magnetic moments under pressure", "method": {"name": "r²SCAN, from cells of slightly less and more volume with the shape and atoms relaxed, at 0 K", "program": "dft", "known_error": "In our tests of r²SCAN on three strongly magnetic metals, the net moment's fall with pressure was within 12% of the measured one in two of them, but three times too small in YFe₂, and in 29 crystals whose d ln m/d ln V was 1 or more, another meta-GGA found no magnetic order in half, and typically differed by a factor of two in the rest."}, "notes": ["The remaining notes are on the crystal's structure and ground state.", "r²SCAN puts the magnetic metals Cr, Fe and Co too low in energy beside many of their compounds, so one that has been made can seem unstable, most of all where that element is among its competing phases.", "r²SCAN can give a metal moments that are too large, or that the real one lacks, and can choose the wrong order."], "structure": {"cell": {"a": 3.392, "c": 8.93}, "sites": [["Sc", "2a", 0, 0, 0], ["Fe", "2c", 0, 0.5, 0.25], ["Co", "2d", 0, 0.5, 0.75], ["B", "4e", 0, 0, 0.3956]], "relaxed_in": "r²SCAN", "starting_structure": "a calculated one from the Open Quantum Materials Database"}, "values": {"log_moment_slope_with_log_volume": 1.07, "hydrostatic_bulk_modulus_GPa": 211}, "ground_state": {"method": "r²SCAN", "program": "dft", "energy_above_hull_meV_per_atom": 138, "magnetic_order": "ferromagnetic"}, "notes_on_the_results": {"notes": ["With 2% less and more volume (steps of 0.02 in ln V), and the shape and atoms relaxed, in the same magnetic order, the pressure changes by +4.40 and −4.04 GPa, which is a bulk modulus of 211 GPa. Each 1% of volume changes a by 0.32% and c by 0.36%.", "The integral of the spin density's size, which is 0.68 μB per atom, changes by −2.13% when squeezed and by +2.16% when stretched, so d ln m/d ln V is 1.07. The net moment changes by −0.030 and +0.028 μB per formula unit."]}, "run_times": {"this_property": ["r²SCAN relaxation in a fixed cell, 5 runs (5 atoms, 1,728 k-points, spin-polarised): from 5 s (1 step) to 22 s (3 steps) on 16 vCPUs, summing to 52 s."]}}